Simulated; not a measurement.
{"formula": "Ta2NbRu", "space_group": "P4/mmm", "property": "optical response and colour of a metal", "method": {"name": "r²SCAN", "program": "dft", "known_error": "In our tests on 21 metals, its reflectance near 633 nm missed the measured one by 4 percentage points in the median, but by 19 to 28 in copper, TiN and AuAl₂, and in an earlier test by 38 in VN."}, "notes": ["The spectrum is that of independent particles, without local fields or spin–orbit coupling. The free electrons' damping isn't calculated, but taken as 0.1 eV. The transitions between bands are smeared by 0.1 eV, and their lifetimes, which would smooth peaks and dips, are left out.", "A reflectance is a flat surface's at normal incidence, and the colour is that of its mirror reflection in daylight. They and ε are means over polarisations. The film is free-standing and has that mean ε, and the sunlight is AM1.5G. The sphere is far smaller than the wavelength, and a value for a range is a mean over photon energy.", "The lowest plasmon is taken as the first energy at which ε₁ rises through zero with an ε₂ under 2, or under 5 if that zero is sharp. The strongest peak of energy loss can lie far higher. Over 8 eV ε₁ often grazes zero, so the plasmon can be many eV wide, and another zero could have counted. Its energy hasn't been tested against measurement."], "structure": {"cell": {"a": 3.209, "c": 6.529}, "sites": [["Ta", "2g", 0, 0, 0.2563], ["Nb", "1c", 0.5, 0.5, 0], ["Ru", "1d", 0.5, 0.5, 0.5]], "relaxed_in": "r²SCAN", "starting_structure": "a calculated one from the Open Quantum Materials Database"}, "values": {"unscreened_plasma_energy_of_free_electrons_eV": 5.5, "least_unscreened_plasma_energy_over_polarisations_eV": 4.52, "polarisation_of_plasmon_and_onset": "across c", "lowest_plasmon_eV": 22.29, "interband_onset_eV": null, "reflectance_percent": {"450 nm": 53, "550 nm": 56, "633 nm": 59, "650 nm": 59}, "permittivity_at_633_nm": {"ε1": -2.0, "ε2": 25}, "interband_ε2": {"0.5 eV": 67, "0.75 eV": 57, "1 eV": 46, "1.25 eV": 40, "1.5 eV": 34, "2 eV": 24, "3 eV": 19, "5 eV": 17}, "plasmonic_quality_−ε1/ε2_at_633_nm": 0.08, "colour_CIELAB": {"L*": 80, "a*": 1, "b*": 3, "C*": 3}, "sunlight_absorbed_by_an_opaque_piece_percent": 37, "daylight_through_a_10_nm_film_percent": 19, "width_of_hyperbolic_range_eV": 0.0, "absorption_of_a_small_sphere_in_water_um2_per_um3": {"400 to 700 nm": 12, "700 to 1350 nm": 3.8}, "mean_interband_ε2_from_800_to_2500_nm": 48}, "ground_state": {"method": "r²SCAN", "program": "dft", "energy_above_hull_meV_per_atom": 16, "magnetic_order": "none"}, "notes_on_the_results": {"notes": ["The free electrons' plasma energy is 5.50 eV (5.9 across c and 4.5 along c). The plasmon is given for light polarised across c, where the crystal conducts best. That polarisation's ε₁ first rises through zero at 2.58 eV, but with an ε₂ of 19 that is too damped to count as a plasmon. The lowest zero that is sharp, or has little loss, is the plasmon at 22.29 eV.", "For light polarised across c, the ε₂ of the transitions between bands is already over 1 at 0.3 eV, the lowest energy that is looked at, so no onset is given. A clear window, in which it stays under 1 just above the plasmon, is looked for only where the plasmon lies under 5 eV.", "At 633 nm, by axis, ε is −4.1 + 24i across c and 2.1 + 26i along c. Depending on the polarisation, it reflects 60% across c and 56% along c, a contrast of 4 points.", "The absorption of a small sphere of it in water has no strong, clear peak between 0.5 and 5 eV, but rises to 32 μm² per μm³ by 5 eV. The sphere's plasmon needs ε₁ near −3.5 and a small ε₂.", "From 1.59 eV to 2.57 eV, ε₁ is negative for one polarisation and positive for another, and that is the widest of several such stretches. But to count as hyperbolic it has to be larger in size than ε₂ in both, and no such range is 0.05 eV wide. Within that stretch it comes nearest at 2.13 eV, where ε is −2.8 + 22i across c and 3.0 + 25i along c.", "The remaining notes are on the crystal's structure and ground state.", "The crystal lies 16 meV per atom above another structure of this formula, one from OQMD in space group P4/mmm too but with its atoms arranged differently."]}, "run_times": {"this_property": ["r²SCAN single point with independent-particle optics (4 atoms, 968 k-points, 484-point k-mesh for the optics, 69 bands, k·p interpolation between the k-points): 43 s on 4 vCPUs (AMD EPYC)."]}}